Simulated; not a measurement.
{"material": "Zn(0001) on SiO₂(001) (α-cristobalite structure)", "family": "metal films on oxides and halides", "design": {"metal": "Zn(0001)", "substrate": "cristobalite-SiO2(001)"}, "interface": "Zn(0001) on SiO₂(001) (α-cristobalite structure)", "metal_structure": "hcp", "model": "A clean film on a clean face, at 0 K. It is strained to a common cell with at least six of its atoms to a layer, and never to a smaller one or a multiple of that, even where the two lattices match, so it usually meets the face at many different sites. The work of adhesion is the work to part them, or twice the metal's surface energy if that is less. The contact angle follows from it by the Young–Dupré equation.", "method": "r²SCAN+rVV10 with PAW, in the DFT code. The learned potential PET-MAD searched for the face's reconstruction and the film's placing, and DFT relaxed the lowest that it found, with the ceramic's lower half held and the film's outer layers rigid. There is no dipole correction. The film was laid on two reconstructions. The first is from a search of the face's smallest cell, and the second is the lowest that fits this cell from further searches, of larger cells too. The work is counted from the more stable interface, which is the second, to the lower of the two bare slabs and of the two free films. The structures, the distances and the work before the sides relax are that interface's. The ceramic's surface energy is that of the lowest reconstruction that PET-MAD found in short searches of the face's smallest cell and of larger ones, by r²SCAN+rVV10, with its own PAW datasets and a smooth cutoff centred on 540 eV. It was relaxed on the slab's top, and the underside's share was taken off, so that the value is for a slab with it on both faces. A longer search might lower it. The metal's surface energy is for the film's own strain, by r²SCAN+rVV10, with its own PAW datasets and a smooth cutoff centred on 360 eV. The crystal was strained in the plane as the film is, and its planes' spacing was relaxed. A slab of eight such planes, with one cell in the plane and so no room to reconstruct, was relaxed along its normal, and counted from that crystal. Left free, its planes had moved sideways by under 0.5 Å. With no strain that method gives 0.58 J/m², against 0.58 at 450 eV in the DFT code. Each material's crystal and the ceramic's surface energy were calculated once beforehand, and aren't among this design's timed runs. The crystals are from the DFT code.", "check_against_measurements": {"summary": "The work of adhesion was compared with published wetting, mostly read at second hand (Harding 1970, Ogino 1973, Li 1992, Gladkikh 2015, and others). Nearly all is of liquid drops, whose works were divided by 0.78, the median ratio of the liquids' measured tensions to the calculated surface energies. On 46 pairs, changes were 0.73 J/m² off, against 0.84 for predicting none, but changes of substrate alone were no better than predicting none, and Fe, Co and Ni on silica came out about 1 J/m² too low. So the least change is supported only for a change of metal. A single contact angle, fitted to all pairs, does better, at 0.60. Pairs that reacted in the laboratory were left out, though some are allowed here, such as Ti on MgO. The angle was not scored, and the height and the barrier are unchecked. Three pairs that were found later, on Y₂O₃ and BaTiO₃, were missed by 0.4 to 0.6 J/m², and leave those figures nearly as they are. Only 16 of the listed crystals were compared, so the rest are unchecked, as are films of Sb, Bi and compounds.", "properties": {"work of adhesion": {"bar": "missed, with an error in a change of 0.73 J/m² where at most 0.45 was allowed, and 73% of signs right where 80% were needed", "least_change_taken_as_resolved": "0.8 J/m²"}}, "failed": {"a work of adhesion's change between two substrates": "an error in a change of 0.68 J/m², against a bar of 0.45 and 0.60 for predicting no change"}}, "caution": "Some of these results are doubtful; see the notes after them.", "work_of_adhesion_J_per_m2": 0.18, "work_to_part_J_per_m2": 0.18, "work_to_part_before_sides_relax_J_per_m2": 0.18, "work_to_part_by_PET_MAD_J_per_m2": 0.09, "given_back_as_sides_relax_J_per_m2": {"film": 0.0, "ceramic": 0.0}, "contact_angle_degrees": 138, "metal_surface_energy_J_per_m2": 0.71, "ceramic_surface_energy_mean_of_both_faces_J_per_m2": 0.92, "first_layer_above_highest_ceramic_atom_angstrom": 2.72, "first_layer_to_nearest_ceramic_atom": {"Zn–O": {"least_angstrom": 2.67, "mean_angstrom": 3.8, "film_atoms": 15, "film_atoms_near_the_least": 2, "near_means_within_angstrom": 0.35}, "Zn–Si": {"least_angstrom": 3.99, "mean_angstrom": 4.49, "film_atoms": 15, "film_atoms_near_the_least": 7, "near_means_within_angstrom": 0.35}}, "in_the_top_angstrom_of_a_cell_of_the_bare_face": "2 O, over the 4 cells that the film spans, for the reconstruction under the film", "area_angstrom2": 95.9, "film_principal_strains": [0.0583, 0.0184], "angle_as_laid_between_film_shortest_in_plane_bond_and_face_shortest_repeat_degrees": 14.0, "k_mesh": [3, 3, 1], "electron_barrier_with_HSE06_edges_eV": 2.22, "ceramic_HSE06_gap_on_its_mesh_eV": 7.63, "barrier_range_over_the_middle_atoms_eV": 0.36, "barrier_definition": "The bulk's HSE06 conduction edge, lined up on the electrostatic potential at the slab's middle atoms, less the slab's r²SCAN+rVV10 Fermi level. The range is the span of those atoms' line-ups. That span is between single sites of a thin, relaxed slab, and isn't the mean's error. In 173 test designs the innermost atoms alone moved the mean by at most about 0.25 eV.", "crystals": ["SiO₂ is indexed in P41212, with a = 4.897 Å, c = 6.746 Å, as DFT relaxed it. It started from the Crystallography Open Database's entry 9009686, which PET-MAD relaxed first."], "structure_relaxed_by_PET_MAD": {"cell_angstrom": [[9.794, 0.0, 0.0], [0.0, 9.794, 0.0], [0.0, 0.0, 33.846]], "elements": ["O", "O", "O", "O", "Si", "Si", "Si", "Si", "O", "O", "O", "O", "O", "O", "O", "O", "Si", "Si", "Si", "Si", "O", "O", "O", "O", "O", "O", "O", "O", "Si", "Si", "Si", "Si", "O", "O", "O", "O", "O", "O", "O", "O", "Si", "Si", "Si", "Si", "O", "O", "O", "O", "O", "O", "O", "O", "Si", "Si", "Si", "Si", "O", "O", "O", "O", "O", "O", "O", "O", "Si", "Si", "Si", "Si", "O", "O", "O", "O", "O", "O", "O", "O", "Si", "Si", "Si", "Si", "O", "O", "O", "O", "O", "O", "O", "O", "Si", "Si", "Si", "Si", "O", "O", "O", "O", "Zn", "Zn", "Zn", "Zn", "Zn", "Zn", "Zn", "Zn", "Zn", "Zn", "Zn", "Zn", "Zn", "Zn", "Zn", "Zn", "Zn", "Zn", "Zn", "Zn", "Zn", "Zn", "Zn", "Zn", "Zn", "Zn", "Zn", "Zn", "Zn", "Zn", "Zn", "Zn", "Zn", "Zn", "Zn", "Zn", "Zn", "Zn", "Zn", "Zn", "Zn", "Zn", "Zn", "Zn", "Zn", "Zn", "Zn", "Zn", "Zn", "Zn", "Zn", "Zn", "Zn", "Zn", "Zn", "Zn", "Zn", "Zn", "Zn", "Zn"], "positions_angstrom": [[1.147, 1.602, 5.5], [1.147, 6.499, 5.5], [6.044, 1.602, 5.5], [6.044, 6.499, 5.5], [1.541, 2.886, 6.191], [1.541, 7.783, 6.191], [6.438, 2.886, 6.191], [6.438, 7.783, 6.191], [3.012, 3.51, 6.319], [3.012, 8.407, 6.319], [7.909, 3.51, 6.319], [7.909, 8.407, 6.319], [0.602, 3.776, 7.143], [0.602, 8.673, 7.143], [5.498, 3.776, 7.143], [5.498, 8.673, 7.143], [3.949, 3.969, 7.555], [3.949, 8.866, 7.555], [8.846, 3.969, 7.555], [8.846, 8.866, 7.555], [3.718, 0.605, 7.981], [3.718, 5.502, 7.981], [8.615, 0.605, 7.981], [8.615, 5.502, 7.981], [3.603, 3.058, 8.854], [3.603, 7.955, 8.854], [8.5, 3.058, 8.854], [8.5, 7.955, 8.854], [3.369, 1.516, 9.265], [3.369, 6.412, 9.265], [8.266, 1.516, 9.265], [8.266, 6.412, 9.265], [1.819, 1.313, 9.672], [1.819, 6.21, 9.672], [6.716, 1.313, 9.672], [6.716, 6.21, 9.672], [4.269, 1.137, 10.552], [4.269, 6.034, 10.552], [9.166, 1.137, 10.552], [9.166, 6.034, 10.552], [0.919, 0.921, 10.955], [0.919, 5.818, 10.955], [5.816, 0.921, 10.955], [5.816, 5.818, 10.955], [1.147, 4.272, 11.356], [1.147, 9.169, 11.356], [6.044, 4.272, 11.356], [6.044, 9.169, 11.356], [1.233, 1.814, 12.267], [1.297, 6.729, 12.241], [6.196, 1.834, 12.24], [6.156, 6.712, 12.26], [1.43, 3.367, 12.641], [1.432, 8.274, 12.69], [6.333, 3.379, 12.692], [6.336, 8.267, 12.642], [2.946, 3.606, 13.089], [2.894, 8.488, 13.368], [7.791, 3.59, 13.383], [7.841, 8.555, 13.094], [0.527, 3.807, 13.888], [0.399, 8.62, 13.87], [5.298, 3.724, 13.875], [5.424, 8.671, 13.895], [3.8, 3.893, 14.403], [3.964, 8.771, 14.535], [8.867, 3.884, 14.546], [8.702, 8.808, 14.413], [3.803, 0.458, 15.155], [3.553, 5.381, 14.993], [8.48, 0.492, 15.038], [8.683, 5.355, 15.183], [3.354, 2.932, 15.638], [3.984, 7.774, 15.817], [8.92, 2.887, 15.826], [8.226, 7.834, 15.622], [3.597, 1.511, 16.338], [3.67, 6.285, 16.312], [8.629, 1.403, 16.35], [8.468, 6.428, 16.347], [2.431, 1.052, 17.35], [2.364, 6.332, 17.261], [7.334, 1.479, 17.323], [7.266, 5.996, 17.339], [4.816, 1.664, 17.393], [4.734, 5.696, 17.377], [9.698, 0.831, 17.411], [9.657, 6.59, 17.426], [1.254, 9.78, 17.429], [1.22, 7.427, 17.416], [6.148, 2.527, 17.41], [6.112, 4.912, 17.398], [1.328, 8.596, 18.612], [1.282, 8.614, 16.27], [6.217, 3.719, 16.277], [6.181, 3.728, 18.607], [17.779, 1.876, 21.394], [10.62, 2.525, 21.39], [8.627, 4.469, 21.415], [13.249, 3.18, 21.399], [11.255, 5.13, 21.388], [9.296, 7.089, 21.393], [15.852, 3.791, 20.792], [13.894, 5.766, 21.365], [11.928, 7.731, 21.319], [9.927, 9.727, 21.382], [16.485, 6.391, 21.396], [14.523, 8.404, 21.396], [12.563, 0.569, 21.409], [17.13, 9.032, 21.397], [15.179, 1.233, 21.41], [9.522, 1.447, 23.719], [12.139, 2.096, 23.715], [10.176, 4.052, 23.707], [14.759, 2.754, 23.701], [12.804, 4.707, 23.694], [10.839, 6.66, 23.711], [17.335, 3.402, 23.705], [15.407, 5.326, 23.706], [13.448, 7.307, 23.708], [11.482, 9.266, 23.688], [18.008, 6.0, 23.711], [16.054, 7.951, 23.698], [14.098, 9.923, 23.715], [8.871, 8.62, 23.72], [16.709, 0.792, 23.704], [17.783, 1.865, 25.976], [10.601, 2.518, 25.976], [8.642, 4.477, 25.976], [13.213, 3.171, 25.976], [11.254, 5.13, 25.976], [9.295, 7.089, 25.976], [15.824, 3.824, 25.976], [13.866, 5.783, 25.976], [11.907, 7.742, 25.976], [9.948, 9.7, 25.976], [16.478, 6.436, 25.976], [14.519, 8.394, 25.976], [12.56, 0.559, 25.976], [17.13, 9.047, 25.976], [15.172, 1.212, 25.976], [9.513, 1.43, 28.346], [12.125, 2.083, 28.346], [10.166, 4.042, 28.346], [14.736, 2.736, 28.346], [12.778, 4.694, 28.346], [10.819, 6.653, 28.346], [17.348, 3.389, 28.346], [15.389, 5.347, 28.346], [13.43, 7.306, 28.346], [11.472, 9.265, 28.346], [18.001, 6.0, 28.346], [16.042, 7.959, 28.346], [14.083, 9.918, 28.346], [8.86, 8.612, 28.346], [16.695, 0.777, 28.346]]}, "structure_relaxed_by_DFT": {"cell_angstrom": [[9.794, 0.0, 0.0], [0.0, 9.794, 0.0], [0.0, 0.0, 33.846]], "elements": ["O", "O", "O", "O", "Si", "Si", "Si", "Si", "O", "O", "O", "O", "O", "O", "O", "O", "Si", "Si", "Si", "Si", "O", "O", "O", "O", "O", "O", "O", "O", "Si", "Si", "Si", "Si", "O", "O", "O", "O", "O", "O", "O", "O", "Si", "Si", "Si", "Si", "O", "O", "O", "O", "O", "O", "O", "O", "Si", "Si", "Si", "Si", "O", "O", "O", "O", "O", "O", "O", "O", "Si", "Si", "Si", "Si", "O", "O", "O", "O", "O", "O", "O", "O", "Si", "Si", "Si", "Si", "O", "O", "O", "O", "O", "O", "O", "O", "Si", "Si", "Si", "Si", "O", "O", "O", "O", "Zn", "Zn", "Zn", "Zn", "Zn", "Zn", "Zn", "Zn", "Zn", "Zn", "Zn", "Zn", "Zn", "Zn", "Zn", "Zn", "Zn", "Zn", "Zn", "Zn", "Zn", "Zn", "Zn", "Zn", "Zn", "Zn", "Zn", "Zn", "Zn", "Zn", "Zn", "Zn", "Zn", "Zn", "Zn", "Zn", "Zn", "Zn", "Zn", "Zn", "Zn", "Zn", "Zn", "Zn", "Zn", "Zn", "Zn", "Zn", "Zn", "Zn", "Zn", "Zn", "Zn", "Zn", "Zn", "Zn", "Zn", "Zn", "Zn", "Zn"], "positions_angstrom": [[1.147, 1.602, 5.5], [1.147, 6.499, 5.5], [6.044, 1.602, 5.5], [6.044, 6.499, 5.5], [1.541, 2.886, 6.191], [1.541, 7.783, 6.191], [6.438, 2.886, 6.191], [6.438, 7.783, 6.191], [3.012, 3.51, 6.319], [3.012, 8.407, 6.319], [7.909, 3.51, 6.319], [7.909, 8.407, 6.319], [0.602, 3.776, 7.143], [0.602, 8.673, 7.143], [5.498, 3.776, 7.143], [5.498, 8.673, 7.143], [3.949, 3.969, 7.555], [3.949, 8.866, 7.555], [8.846, 3.969, 7.555], [8.846, 8.866, 7.555], [3.718, 0.605, 7.981], [3.718, 5.502, 7.981], [8.615, 0.605, 7.981], [8.615, 5.502, 7.981], [3.603, 3.058, 8.854], [3.603, 7.955, 8.854], [8.5, 3.058, 8.854], [8.5, 7.955, 8.854], [3.369, 1.516, 9.265], [3.369, 6.412, 9.265], [8.266, 1.516, 9.265], [8.266, 6.412, 9.265], [1.819, 1.313, 9.672], [1.819, 6.21, 9.672], [6.716, 1.313, 9.672], [6.716, 6.21, 9.672], [4.269, 1.137, 10.552], [4.269, 6.034, 10.552], [9.166, 1.137, 10.552], [9.166, 6.034, 10.552], [0.919, 0.921, 10.955], [0.919, 5.818, 10.955], [5.816, 0.921, 10.955], [5.816, 5.818, 10.955], [1.147, 4.272, 11.356], [1.147, 9.169, 11.356], [6.044, 4.272, 11.356], [6.044, 9.169, 11.356], [1.251, 1.819, 12.254], [1.304, 6.731, 12.233], [6.208, 1.833, 12.23], [6.153, 6.715, 12.253], [1.445, 3.372, 12.648], [1.436, 8.275, 12.696], [6.344, 3.377, 12.694], [6.34, 8.268, 12.648], [2.963, 3.634, 13.066], [2.902, 8.494, 13.353], [7.81, 3.595, 13.353], [7.852, 8.544, 13.071], [0.537, 3.795, 13.891], [0.394, 8.623, 13.856], [5.305, 3.715, 13.862], [5.425, 8.681, 13.889], [3.81, 3.907, 14.4], [3.963, 8.784, 14.541], [8.868, 3.881, 14.547], [8.696, 8.804, 14.41], [3.797, 0.479, 15.126], [3.587, 5.402, 14.968], [8.459, 0.494, 15.004], [8.687, 5.361, 15.15], [3.321, 2.94, 15.6], [3.979, 7.785, 15.809], [8.894, 2.874, 15.807], [8.202, 7.821, 15.594], [3.566, 1.525, 16.326], [3.675, 6.29, 16.313], [8.581, 1.391, 16.341], [8.448, 6.417, 16.338], [2.361, 1.067, 17.276], [2.335, 6.321, 17.2], [7.265, 1.457, 17.264], [7.242, 5.973, 17.296], [4.765, 1.674, 17.384], [4.726, 5.705, 17.374], [9.644, 0.799, 17.386], [9.643, 6.583, 17.398], [1.215, 9.771, 17.415], [1.205, 7.422, 17.402], [6.106, 2.534, 17.429], [6.092, 4.887, 17.429], [1.328, 8.59, 18.579], [1.244, 8.607, 16.241], [6.159, 3.715, 16.267], [6.176, 3.714, 18.606], [17.796, 1.855, 21.339], [10.612, 2.513, 21.317], [8.659, 4.472, 21.337], [13.219, 3.173, 21.329], [11.258, 5.132, 21.314], [9.298, 7.082, 21.346], [15.845, 3.814, 21.268], [13.872, 5.784, 21.314], [11.923, 7.734, 21.354], [9.946, 9.707, 21.367], [16.484, 6.432, 21.333], [14.526, 8.393, 21.322], [12.572, 0.567, 21.351], [17.14, 9.039, 21.315], [15.183, 1.202, 21.342], [9.514, 1.432, 23.603], [12.127, 2.083, 23.598], [10.172, 4.035, 23.591], [14.738, 2.731, 23.593], [12.78, 4.693, 23.592], [10.822, 6.639, 23.605], [17.344, 3.383, 23.587], [15.39, 5.338, 23.593], [13.442, 7.295, 23.6], [11.477, 9.259, 23.592], [18.001, 5.991, 23.596], [16.045, 7.951, 23.59], [14.092, 9.912, 23.599], [8.857, 8.604, 23.606], [16.702, 0.767, 23.598], [17.793, 1.864, 25.793], [10.611, 2.517, 25.793], [8.652, 4.476, 25.793], [13.222, 3.17, 25.793], [11.264, 5.128, 25.793], [9.305, 7.087, 25.793], [15.834, 3.822, 25.793], [13.876, 5.781, 25.793], [11.917, 7.74, 25.793], [9.958, 9.699, 25.793], [16.487, 6.434, 25.793], [14.528, 8.393, 25.793], [12.57, 0.558, 25.793], [17.14, 9.046, 25.793], [15.181, 1.211, 25.793], [9.523, 1.428, 28.163], [12.134, 2.081, 28.163], [10.176, 4.04, 28.163], [14.746, 2.734, 28.163], [12.787, 4.693, 28.163], [10.828, 6.652, 28.163], [17.358, 3.387, 28.163], [15.399, 5.346, 28.163], [13.44, 7.305, 28.163], [11.481, 9.264, 28.163], [18.011, 5.999, 28.163], [16.052, 7.958, 28.163], [14.093, 9.916, 28.163], [8.87, 8.611, 28.163], [16.705, 0.776, 28.163]]}, "notes_on_the_results": {"warnings": ["The face's reconstructions come from short searches, so the film or the bare face may prefer yet another.", "To fit the cell, the film's area is enlarged by over 5%. The metal's surface energy is that strained film's. The comparison with measurements used unstrained ones, so it doesn't test this one.", "The work to part, the contact angle and any cap on the work of adhesion are the strained film's too. A thick film or a drop would shed the strain, and its values would need a less strained cell."]}, "run_times": ["search of a film's placings with PET-MAD (156 atoms): 279 s on 16 vCPUs (AMD EPYC).", "r²SCAN+rVV10 relaxation of a slab, 7 runs (60 to 156 atoms): 42 to 1,317 s each on 16 vCPUs (AMD EPYC, Intel Xeon).", "r²SCAN+rVV10 single point of a bare slab, 2 runs (96 atoms): 38 to 50 s each on 16 vCPUs (AMD EPYC, Intel Xeon).", "r²SCAN+rVV10 single point of a bare film in the DFT code, 2 runs (60 atoms): 41 to 66 s each on 16 vCPUs (AMD EPYC, Intel Xeon).", "r²SCAN+rVV10 single point of a joined cell, 2 runs (156 atoms): 140 to 147 s each on 16 vCPUs (Intel Xeon).", "r²SCAN+rVV10 single point of a crystal (12 atoms): 40 s on 16 vCPUs (Intel Xeon).", "HSE06 single point of a crystal (12 atoms): 16 s on 16 vCPUs (Intel Xeon).", "search of a film's placings with PET-MAD (156 atoms): 118 s on 16 vCPUs (AMD EPYC).", "r²SCAN+rVV10 relaxation of a joined cell (156 atoms): 607 s on 16 vCPUs (Intel Xeon).", "r²SCAN+rVV10 relaxation of a bare slab, 2 runs (96 atoms): 94 to 144 s each on 16 vCPUs (AMD EPYC, Intel Xeon).", "r²SCAN+rVV10 relaxation of a bare film in the DFT code, 2 runs (60 atoms): 51 to 220 s each on 16 vCPUs (AMD EPYC, Intel Xeon).", "r²SCAN+rVV10 relaxation of a metal's crystal and slab, 4 runs (2 to 8 atoms): 11 to 41 s each on 16 vCPUs (AMD EPYC, Intel Xeon)."]}